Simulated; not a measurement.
{"material": "amorphous SiO₂/largely crystalline HfO₂ with an oxide layer of 50% Dy and 50% W", "family": "dipole layers between amorphous silica and largely crystalline hafnia", "design": {"dopant": "Dy", "codopant": "W", "share": 50}, "added_cations_1e14_per_cm2": {"Dy": 3.63, "W": 3.63}, "method": "Learned potentials made this structure. NEP89 quenched the two films, and PET-MAD relaxed them, and then, with every mass set to 25 u, melted the middle of the stack at 5000 K, held it at 3200 K for 4.5 ps, cooled it to 1400 K in 9 ps and then to 100 K, and relaxed it. r²SCAN in our DFT code at 500 eV (PAW, Γ point, dipole correction) then relaxed it for up to 12 steps, towards 0.12 eV/Å. Atoms tagged 0 stayed where the potentials put them, and those tagged 2 moved as one body. The undoped stacks' and crystalline oxides' values were calculated beforehand in our DFT code, with the same PAW files. A threshold shift is the vacuum step of a blank, which is the same stack with a layer of HfO₂, less this stack's. The learned potential is poor for open 4f shells, so it melted Y in place of Dy, and only the DFT relaxation tells the two apart. There Dy is trivalent, with its 4f electrons held in the core, so their levels are left out of the gap.", "check_against_measurements": "This method missed its check: for six elements, differences between mean shifts were 0.32 V off, where 0.25 was allowed and predicting no change gives 0.44. That supports a large change's direction, and not its size. The other quantities are unchecked. Measured with Dy alone, in other stacks: about −0.25 V from a 1 nm cap, of which an unknown share reached the interface (Van Elshocht et al., Journal of Vacuum Science and Technology B 27, 209, 2009). No measured shift was compared for W.", "limits": "There is no silicon channel, gate metal or fixed charge, and the layer was put at the interface by hand. The potentials have no explicit long-range electrostatics. PET-MAD's energies favour large dipoles more than r²SCAN's do, so it probably exaggerates differences between layers. The slab's free faces can set its gap. The melt's height is fixed by an assumed volume for each oxide, which the added thickness mostly repeats.", "note": "This is one small glass. Its step scatters from glass to glass by 0.6 to 1.2 V, depending on the layer, so only the mean of many is a prediction. A state's shares are as our DFT code divides it among the atoms, and another division would give other shares.", "caution": "Some of these results are doubtful; see the notes after them.", "zero_of_the_shifts": "The blank only adds HfO₂ to HfO₂, which should shift nothing, yet its vacuum step lies 0.26 ± 0.05 V from that of the stack with no layer, for an unknown cause. So the zero of these shifts is unsure by about that much, and those from the blank were mostly more negative than the measured ones.", "threshold_shift_of_all_cells_V": {"mean": -0.297, "standard_error": 0.073, "cells": 128, "mean_from_the_stack_with_no_layer": -0.032}, "r2SCAN": {"vacuum_step_hafnia_less_silica_eV": -2.121, "slab_gap_eV": 1.261, "highest_filled_state_shares": {"O": 0.93, "Si": 0.06, "Hf": 0.0, "W": 0.0, "Dy": 0.0}, "lowest_empty_state_shares": {"O": 0.4, "Si": 0.01, "Hf": 0.01, "W": 0.56, "Dy": 0.02}, "threshold_shift_V": 1.373, "largest_force_left_eV_per_angstrom": 0.097, "dopants": {"Dy": {"effective_coordination_number": 5.25, "oxygen_bond_angstrom": 2.275, "share_of_its_oxygens_on_Si": 0.52, "share_of_its_oxygens_on_Hf": 0.48}, "W": {"effective_coordination_number": 4.91, "oxygen_bond_angstrom": 1.872, "share_of_its_oxygens_on_Si": 0.25, "share_of_its_oxygens_on_Hf": 0.5}}, "Si_O_Si_bridges": 40, "oxygens_on_one_Si": 16, "O_O_bonds": 0}, "structure_from_the_learned_potentials": {"cell_angstrom": [10.5, 10.5, 30.0], "elements": "O Si Si O Si Si O O O O O O O O Si Si O Si O O Si O Si O O O O O O O O O Si Si Si Si O Si O O O O O O O O O Si Si Si O O Si O Si Si Si O O Si O Si O O O O O O O O Si O O O O Hf O Hf Hf O O Hf O O Hf O O O O O O O O O Hf O O O O Hf Hf O Hf Hf Hf O O Hf O Hf O O Hf Hf Hf O Hf O Hf Hf O Hf O O O O O O O O O O O O Hf O O Hf O O Hf Hf O O O O W O O Dy Dy O O Dy O O W Dy O W O O O O O O O W O O", "tags": "00111101010010011110101010000111100000111001111110000100010111100000100121211221211121122222111212121221122221222221121211111112212111122221121211111111111111111111111111", "positions_angstrom": [[3.792, 8.636, 7.706], [7.759, 6.128, 5.973], [8.514, 1.07, 8.669], [4.983, 9.341, 12.476], [10.244, 8.894, 8.8], [1.367, 10.382, 11.013], [2.529, 9.743, 5.777], [4.195, 5.04, 9.896], [0.84, 8.974, 7.58], [9.644, 7.39, 9.024], [9.82, 1.981, 8.109], [0.315, 0.647, 6.089], [0.619, 9.278, 10.117], [5.934, 2.507, 5.683], [5.158, 8.145, 8.447], [9.502, 1.768, 11.42], [9.531, 3.403, 11.734], [3.215, 1.357, 9.03], [6.291, 2.096, 13.252], [5.305, 6.587, 8.065], [5.536, 8.552, 17.895], [7.894, 6.068, 7.584], [2.672, 6.088, 12.607], [7.062, 10.428, 5.637], [6.913, 4.027, 11.399], [6.581, 5.103, 5.525], [7.075, 1.338, 7.835], [5.059, 8.904, 5.4], [7.426, 7.683, 5.564], [5.027, 8.374, 10.024], [3.898, 6.968, 11.998], [8.403, 1.498, 10.254], [8.431, 4.514, 11.253], [0.003, 4.905, 6.112], [1.467, 10.311, 6.862], [2.9, 5.617, 5.906], [6.392, 8.9, 7.705], [5.436, 4.038, 5.99], [2.345, 4.771, 11.643], [4.49, 3.203, 11.759], [9.099, 1.133, 12.836], [0.161, 3.307, 5.959], [8.515, 2.015, 5.786], [8.442, 4.298, 14.731], [2.637, 0.412, 16.262], [1.579, 9.755, 12.49], [2.745, 2.799, 9.786], [9.683, 1.185, 14.356], [5.897, 3.52, 12.544], [7.073, 1.446, 6.216], [10.377, 5.223, 7.711], [4.625, 1.343, 8.414], [3.629, 8.592, 6.07], [8.726, 4.941, 9.768], [6.535, 8.962, 6.066], [9.963, 1.967, 6.489], [4.356, 5.309, 8.33], [4.164, 8.133, 17.075], [9.2, 5.596, 5.391], [3.382, 3.923, 10.722], [2.866, 0.376, 10.482], [5.094, 8.017, 11.603], [9.043, 10.005, 8.606], [1.372, 5.433, 5.438], [4.016, 4.548, 5.319], [2.956, 5.472, 7.532], [5.168, 4.098, 7.606], [2.117, 0.875, 7.935], [9.117, 8.811, 12.451], [3.246, 7.139, 5.498], [9.157, 5.873, 8.564], [0.466, 1.245, 11.016], [4.234, 7.407, 24.681], [1.63, 4.389, 18.614], [0.736, 10.221, 24.636], [2.182, 2.118, 15.458], [4.082, 9.09, 21.051], [0.736, 3.601, 23.146], [4.236, 8.853, 23.159], [7.73, 3.475, 21.045], [5.988, 5.016, 22.664], [2.682, 4.754, 20.395], [10.222, 6.432, 19.667], [7.737, 5.972, 20.091], [4.235, 3.6, 23.148], [7.018, 7.774, 14.26], [9.54, 8.981, 19.1], [5.988, 10.266, 22.674], [0.735, 4.967, 24.621], [7.733, 10.22, 24.636], [7.738, 4.968, 24.621], [2.486, 5.015, 22.665], [5.958, 7.91, 19.37], [9.494, 7.016, 14.283], [2.795, 0.096, 20.617], [7.733, 2.163, 24.677], [8.286, 1.655, 15.18], [7.733, 7.408, 24.68], [4.625, 1.005, 20.592], [5.985, 6.263, 24.251], [9.196, 10.337, 20.551], [4.234, 2.161, 24.679], [0.736, 8.855, 23.161], [2.448, 9.135, 16.93], [5.995, 2.525, 20.466], [2.486, 2.486, 22.864], [9.486, 7.74, 22.87], [7.736, 8.854, 23.16], [9.484, 10.267, 22.68], [5.896, 9.796, 20.412], [5.985, 7.74, 22.868], [2.485, 10.267, 22.677], [9.485, 6.262, 24.251], [9.484, 1.019, 24.26], [2.485, 6.262, 24.251], [0.771, 9.403, 21.053], [9.197, 4.787, 20.556], [0.736, 2.163, 24.676], [1.083, 7.921, 19.651], [5.985, 1.016, 24.258], [2.223, 9.562, 18.914], [0.087, 5.573, 17.692], [0.837, 2.143, 17.303], [1.877, 8.178, 15.223], [9.674, 3.939, 18.724], [6.052, 4.419, 13.891], [5.541, 2.41, 15.872], [9.484, 2.488, 22.866], [4.24, 10.219, 24.633], [4.325, 3.698, 21.027], [4.236, 4.966, 24.622], [2.444, 6.671, 20.294], [0.762, 3.903, 20.945], [5.118, 5.608, 16.368], [8.039, 7.527, 19.008], [9.486, 5.015, 22.664], [5.984, 2.487, 22.865], [7.734, 3.602, 23.147], [2.486, 7.741, 22.869], [5.779, 2.891, 18.548], [0.543, 8.573, 13.774], [2.485, 1.018, 24.259], [7.332, 0.845, 20.349], [0.736, 7.407, 24.68], [10.058, 1.48, 19.759], [6.945, 4.102, 16.614], [7.027, 3.014, 15.02], [0.3, 2.389, 14.529], [1.377, 7.28, 17.672], [7.281, 6.217, 15.854], [2.906, 6.055, 16.035], [6.63, 7.34, 11.745], [3.336, 3.583, 16.393], [4.251, 0.81, 12.393], [3.08, 1.734, 13.826], [0.802, 5.136, 15.882], [8.11, 7.459, 12.916], [10.379, 4.916, 13.914], [8.77, 5.742, 12.264], [4.97, 3.958, 17.255], [8.813, 6.408, 17.404], [3.032, 5.485, 14.046], [10.267, 10.236, 14.745], [5.448, 10.081, 18.389], [7.747, 8.889, 20.972], [4.097, 4.8, 18.586], [1.212, 6.801, 12.798], [0.713, 2.66, 18.969], [6.885, 8.017, 17.154], [2.189, 1.914, 19.761]]}, "structure_after_r2SCAN": {"cell_angstrom": [10.5, 10.5, 30.0], "elements": "O Si Si O Si Si O O O O O O O O Si Si O Si O O Si O Si O O O O O O O O O Si Si Si Si O Si O O O O O O O O O Si Si Si O O Si O Si Si Si O O Si O Si O O O O O O O O Si O O O O Hf O Hf Hf O O Hf O O Hf O O O O O O O O O Hf O O O O Hf Hf O Hf Hf Hf O O Hf O Hf O O Hf Hf Hf O Hf O Hf Hf O Hf O O O O O O O O O O O O Hf O O Hf O O Hf Hf O O O O W O O Dy Dy O O Dy O O W Dy O W O O O O O O O W O O", "tags": "00111101010010011110101010000111100000111001111110000100010111100000100121211221211121122222111212121221122221222221121211111112212111122221121211111111111111111111111111", "positions_angstrom": [[3.792, 8.636, 7.706], [7.759, 6.128, 5.973], [8.513, 1.054, 8.641], [4.913, 9.262, 12.481], [10.232, 8.888, 8.782], [1.334, 10.369, 11.018], [2.529, 9.743, 5.777], [4.186, 5.012, 9.89], [0.84, 8.974, 7.58], [9.637, 7.384, 9.031], [9.82, 1.981, 8.109], [0.315, 0.647, 6.089], [0.576, 9.29, 10.107], [5.934, 2.507, 5.683], [5.158, 8.145, 8.447], [9.437, 1.702, 11.414], [9.43, 3.339, 11.746], [3.215, 1.346, 9.017], [6.204, 2.017, 13.148], [5.305, 6.587, 8.065], [5.174, 8.2, 17.811], [7.894, 6.068, 7.584], [2.546, 6.038, 12.528], [7.062, 10.428, 5.637], [6.825, 3.952, 11.338], [6.581, 5.103, 5.525], [7.075, 1.338, 7.835], [5.059, 8.904, 5.4], [7.426, 7.683, 5.564], [4.987, 8.347, 10.028], [3.827, 6.896, 11.991], [8.372, 1.454, 10.226], [8.342, 4.444, 11.205], [0.003, 4.905, 6.112], [1.467, 10.311, 6.862], [2.9, 5.617, 5.906], [6.392, 8.9, 7.705], [5.436, 4.038, 5.99], [2.254, 4.734, 11.549], [4.383, 3.168, 11.744], [8.956, 1.024, 12.784], [0.161, 3.307, 5.959], [8.515, 2.015, 5.786], [8.284, 4.113, 14.719], [2.446, 0.132, 16.193], [1.51, 9.694, 12.476], [2.694, 2.783, 9.729], [9.521, 1.048, 14.308], [5.803, 3.466, 12.489], [7.073, 1.446, 6.216], [10.377, 5.223, 7.711], [4.625, 1.343, 8.414], [3.629, 8.592, 6.07], [8.716, 4.909, 9.75], [6.535, 8.962, 6.066], [9.963, 1.967, 6.489], [4.356, 5.309, 8.33], [3.799, 7.77, 17.01], [9.2, 5.596, 5.391], [3.322, 3.898, 10.668], [2.833, 0.373, 10.494], [5.024, 7.945, 11.596], [9.031, 9.99, 8.564], [1.372, 5.433, 5.438], [4.016, 4.548, 5.319], [2.956, 5.472, 7.532], [5.168, 4.098, 7.606], [2.117, 0.875, 7.935], [9.023, 8.752, 12.426], [3.246, 7.139, 5.498], [9.157, 5.873, 8.564], [0.429, 1.231, 11.069], [3.811, 7.018, 24.57], [1.258, 4.026, 18.51], [0.314, 9.832, 24.525], [1.966, 1.83, 15.387], [3.662, 8.716, 20.94], [0.313, 3.213, 23.035], [3.814, 8.464, 23.048], [7.326, 3.098, 20.935], [5.565, 4.628, 22.553], [2.288, 4.387, 20.283], [9.788, 6.097, 19.557], [7.323, 5.569, 19.922], [3.812, 3.212, 23.037], [6.946, 7.687, 14.255], [9.146, 8.634, 18.984], [5.565, 9.878, 22.563], [0.312, 4.578, 24.51], [7.311, 9.832, 24.524], [7.315, 4.579, 24.51], [2.063, 4.626, 22.554], [5.584, 7.544, 19.273], [9.42, 6.892, 14.193], [2.392, -0.256, 20.532], [7.31, 1.774, 24.566], [8.125, 1.464, 15.153], [7.31, 7.019, 24.568], [4.221, 0.63, 20.491], [5.562, 5.874, 24.14], [8.788, 9.966, 20.437], [3.811, 1.772, 24.568], [0.313, 8.466, 23.05], [2.145, 8.883, 16.873], [5.588, 2.145, 20.361], [2.064, 2.098, 22.753], [9.063, 7.351, 22.758], [7.313, 8.465, 23.049], [9.062, 9.878, 22.568], [5.491, 9.41, 20.324], [5.562, 7.351, 22.757], [2.062, 9.879, 22.566], [9.062, 5.873, 24.14], [9.061, 0.631, 24.149], [2.062, 5.874, 24.14], [0.347, 9.034, 20.954], [8.78, 4.405, 20.426], [0.313, 1.774, 24.565], [0.678, 7.575, 19.535], [5.562, 0.627, 24.147], [1.81, 9.242, 18.837], [-0.259, 5.249, 17.58], [0.511, 1.764, 17.209], [1.617, 7.936, 15.178], [9.311, 3.595, 18.592], [5.931, 4.319, 13.87], [5.345, 2.197, 15.729], [9.062, 2.099, 22.754], [3.817, 9.83, 24.522], [3.916, 3.309, 20.915], [3.814, 4.578, 24.51], [1.998, 6.295, 20.198], [0.346, 3.522, 20.826], [4.833, 5.336, 16.308], [7.679, 7.152, 18.888], [9.063, 4.626, 22.552], [5.561, 2.099, 22.754], [7.311, 3.213, 23.036], [2.063, 7.352, 22.758], [5.448, 2.558, 18.442], [0.426, 8.462, 13.665], [2.062, 0.629, 24.148], [6.924, 0.461, 20.254], [0.313, 7.018, 24.569], [9.638, 1.115, 19.619], [6.709, 3.861, 16.589], [6.869, 2.824, 14.982], [0.126, 2.261, 14.454], [1.016, 6.959, 17.584], [6.936, 5.966, 15.716], [2.613, 5.832, 16.013], [6.548, 7.254, 11.732], [3.079, 3.281, 16.321], [4.22, 0.742, 12.371], [2.934, 1.553, 13.784], [0.568, 4.87, 15.813], [8.028, 7.381, 12.906], [10.214, 4.737, 13.834], [8.632, 5.645, 12.252], [4.686, 3.692, 17.188], [8.48, 6.091, 17.253], [2.801, 5.41, 13.986], [10.168, 10.131, 14.704], [5.025, 9.721, 18.308], [7.357, 8.503, 20.87], [3.776, 4.509, 18.506], [1.102, 6.782, 12.628], [0.317, 2.291, 18.869], [6.524, 7.695, 17.064], [1.79, 1.572, 19.687]]}, "notes_on_the_results": {"known_limit": "Where our DFT code holds a lanthanide's 4f shell in the core, it uses pslibrary's PAW files with an added f projector. That projector was set by agreement with VASP, so a repeat in VASP isn't wholly independent. "}, "run_times": ["melt and quench of 2 cells with the learned potential PET-MAD, 64 runs (170 atoms): 2,054 to 5,430 s each on 4 vCPUs (AMD EPYC, Intel Xeon).", "r²SCAN relaxation in our DFT code, 128 runs (170 atoms): 115 to 960 s each on 16 vCPUs (AMD EPYC, Intel Xeon).", "HSE06 single point in our DFT code, 4 runs (170 atoms): 704 to 1,156 s each on 16 vCPUs (AMD EPYC, Intel Xeon)."]}